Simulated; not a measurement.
{"material": "amorphous SiO₂/largely crystalline HfO₂ with an oxide layer of 75% Mg and 25% Pr", "family": "dipole layers between amorphous silica and largely crystalline hafnia", "design": {"dopant": "Mg", "codopant": "Pr", "share": 25}, "added_cations_1e14_per_cm2": {"Mg": 5.44, "Pr": 1.81}, "method": "Learned potentials made this structure. NEP89 quenched the two films, and PET-MAD relaxed them, and then, with every mass set to 25 u, melted the middle of the stack at 5000 K, held it at 3200 K for 4.5 ps, cooled it to 1400 K in 9 ps and then to 100 K, and relaxed it. r²SCAN in our DFT code at 500 eV (PAW, Γ point, dipole correction) then relaxed it for up to 12 steps, towards 0.12 eV/Å. Atoms tagged 0 stayed where the potentials put them, and those tagged 2 moved as one body. The undoped stacks' and crystalline oxides' values were calculated beforehand in our DFT code, with the same PAW files. A threshold shift is the vacuum step of a blank, which is the same stack with a layer of HfO₂, less this stack's. The learned potential is poor for open 4f shells, so it melted La in place of Pr, and only the DFT relaxation tells the two apart. There Pr is trivalent, with its 4f electrons held in the core, so their levels are left out of the gap.", "check_against_measurements": "This method missed its check: for six elements, differences between mean shifts were 0.32 V off, where 0.25 was allowed and predicting no change gives 0.44. That supports a large change's direction, and not its size. The other quantities are unchecked. No measured shift was compared for Pr.", "limits": "There is no silicon channel, gate metal or fixed charge, and the layer was put at the interface by hand. The potentials have no explicit long-range electrostatics. PET-MAD's energies favour large dipoles more than r²SCAN's do, so it probably exaggerates differences between layers. The slab's free faces can set its gap. The melt's height is fixed by an assumed volume for each oxide, which the added thickness mostly repeats.", "note": "This is one small glass. Its step scatters from glass to glass by 0.6 to 1.2 V, depending on the layer, so only the mean of many is a prediction. A state's shares are as our DFT code divides it among the atoms, and another division would give other shares.", "caution": "Some of these results are doubtful; see the notes after them.", "zero_of_the_shifts": "The blank only adds HfO₂ to HfO₂, which should shift nothing, yet its vacuum step lies 0.26 ± 0.05 V from that of the stack with no layer, for an unknown cause. So the zero of these shifts is unsure by about that much, and those from the blank were mostly more negative than the measured ones.", "threshold_shift_of_all_cells_V": {"mean": -0.412, "standard_error": 0.072, "cells": 128, "mean_from_the_stack_with_no_layer": -0.147}, "r2SCAN": {"vacuum_step_hafnia_less_silica_eV": -1.468, "slab_gap_eV": 4.26, "highest_filled_state_shares": {"O": 0.94, "Si": 0.0, "Hf": 0.02, "Mg": 0.02, "Pr": 0.01}, "lowest_empty_state_shares": {"O": 0.4, "Si": 0.0, "Hf": 0.6, "Mg": 0.0, "Pr": 0.0}, "threshold_shift_V": -0.459, "largest_force_left_eV_per_angstrom": 0.09, "dopants": {"Mg": {"effective_coordination_number": 3.82, "oxygen_bond_angstrom": 1.988, "share_of_its_oxygens_on_Si": 0.61, "share_of_its_oxygens_on_Hf": 0.33}, "Pr": {"effective_coordination_number": 4.81, "oxygen_bond_angstrom": 2.351, "share_of_its_oxygens_on_Si": 0.82, "share_of_its_oxygens_on_Hf": 0.18}}, "Si_O_Si_bridges": 40, "oxygens_on_one_Si": 16, "O_O_bonds": 0}, "structure_from_the_learned_potentials": {"cell_angstrom": [10.5, 10.5, 28.0], "elements": "O O O O Si O O Si Si Si O O Si O O O O Si Si O O O O O Si Si O Si O O O O O Si Si Si O Si Si Si Si O O O O O O Si O O O O O O O O O O Si Si Si O O Si O O Si O O O Si O O O O O Hf O O Hf O O O O Hf O O O O O O O Hf O Hf O Hf O O Hf O O Hf Hf Hf Hf O Hf Hf O O Hf O O Hf O O O O O O Hf Hf O Hf O O O O O Hf Hf Hf O O Hf O Hf O O Hf O O O O O Mg Mg Pr O Mg Mg O O O O O O Mg Mg Pr", "tags": "10110100000110001001000101100101011111111000110110010101111011101001000121111222212212211111221112221112111221121212212121112112121222221221122211111111111111111", "positions_angstrom": [[2.106, 6.304, 10.327], [8.428, 9.501, 7.248], [1.261, 2.521, 9.444], [1.936, 5.337, 14.033], [6.46, 1.243, 5.772], [7.522, 6.668, 11.374], [7.334, 5.438, 5.489], [0.918, 10.482, 6.286], [5.293, 10.36, 8.017], [8.407, 6.592, 5.947], [3.147, 2.494, 5.855], [7.329, 3.99, 10.569], [7.522, 8.289, 11.187], [2.041, 4.934, 5.825], [6.105, 4.55, 7.739], [6.341, 0.931, 7.364], [5.126, 10.334, 9.616], [0.314, 2.493, 8.099], [7.405, 8.448, 7.944], [1.831, 9.913, 9.877], [0.814, 1.424, 7.009], [8.409, 8.034, 5.117], [5.873, 8.886, 7.555], [4.607, 5.297, 9.932], [0.693, 5.272, 6.693], [4.758, 9.244, 10.765], [6.006, 2.552, 12.2], [3.574, 0.929, 5.9], [9.287, 2.164, 8.492], [5.302, 2.778, 9.581], [3.861, 0.274, 7.376], [3.638, 9.838, 11.781], [2.281, 0.068, 5.388], [0.519, 9.398, 9.072], [1.852, 9.271, 15.81], [2.093, 3.873, 13.397], [3.974, 6.412, 12.216], [0.731, 6.402, 9.468], [9.081, 1.284, 9.865], [0.043, 2.659, 15.374], [2.048, 10.096, 11.475], [7.872, 6.982, 7.44], [10.147, 10.115, 5.338], [5.003, 0.852, 5.102], [6.053, 8.868, 11.634], [0.122, 7.916, 9.536], [0.218, 3.897, 7.358], [6.548, 2.572, 10.685], [1.883, 1.217, 11.802], [9.927, 5.966, 5.922], [1.153, 6.205, 7.921], [7.587, 8.477, 9.541], [7.592, 0.254, 5.112], [1.076, 9.224, 12.36], [3.555, 4.084, 7.866], [7.516, 1.313, 10.266], [4.186, 7.907, 10.029], [1.293, 2.701, 14.33], [0.992, 2.394, 11.057], [6.264, 4.364, 6.107], [3.656, 6.493, 10.628], [9.782, 10.368, 9.508], [10.156, 5.353, 9.924], [4.898, 4.13, 8.779], [9.921, 1.929, 11.132], [6.743, 2.852, 5.657], [3.355, 4.049, 6.24], [1.368, 3.711, 11.924], [0.94, 9.397, 7.49], [4.732, 4.597, 5.552], [8.635, 9.6, 5.639], [8.6, 9.04, 12.078], [4.554, 9.546, 21.082], [4.882, 7.272, 15.321], [0.608, 7.873, 18.837], [5.873, 4.284, 19.203], [9.636, 4.376, 17.52], [7.323, 0.799, 22.842], [2.025, 9.544, 20.876], [0.783, 2.546, 22.465], [7.322, 7.802, 22.854], [8.446, 9.599, 17.241], [7.322, 4.295, 22.848], [4.879, 4.3, 22.891], [4.574, 0.958, 17.191], [4.879, 7.794, 22.893], [4.558, 2.548, 21.077], [8.403, 7.761, 19.152], [8.424, 0.783, 19.212], [8.268, 6.03, 17.137], [3.184, 2.635, 17.29], [3.126, 4.27, 19.291], [6.028, 2.546, 22.471], [9.801, 9.545, 21.085], [4.437, 4.279, 17.766], [5.927, 0.858, 18.861], [7.032, 2.569, 18.797], [4.881, 0.798, 22.893], [7.274, 6.055, 20.893], [6.026, 9.546, 22.474], [6.164, 4.498, 14.428], [3.156, 7.86, 19.15], [9.587, 0.816, 17.466], [0.778, 6.046, 22.467], [1.814, 2.506, 18.735], [1.84, 9.528, 18.788], [0.537, 9.492, 16.85], [3.44, 7.796, 21.362], [6.022, 6.047, 22.474], [8.498, 2.58, 17.39], [3.168, 0.733, 19.096], [8.687, 7.798, 21.376], [8.425, 4.389, 19.222], [7.272, 9.548, 20.889], [7.042, 6.061, 18.828], [4.557, 6.048, 21.074], [10.135, 4.3, 22.896], [0.367, 6.067, 17.135], [2.076, 7.799, 22.84], [9.629, 7.682, 15.276], [9.803, 6.05, 21.081], [1.756, 6.102, 18.738], [6.964, 9.567, 18.716], [5.705, 2.723, 17.184], [3.443, 4.297, 21.359], [5.544, 9.578, 17.179], [4.552, 1.221, 15.208], [2.029, 2.549, 20.876], [5.889, 7.781, 18.861], [2.076, 4.293, 22.833], [4.521, 7.73, 17.27], [3.445, 0.796, 21.36], [8.691, 4.298, 21.374], [10.136, 0.798, 22.894], [9.805, 2.55, 21.082], [0.781, 9.544, 22.466], [3.169, 5.967, 17.327], [8.693, 0.798, 21.371], [2.076, 0.794, 22.83], [5.674, 5.866, 17.287], [9.59, 7.788, 17.33], [2.027, 6.053, 20.88], [10.134, 7.794, 22.898], [7.278, 2.552, 20.887], [9.687, 1.276, 15.278], [1.793, 10.448, 14.762], [2.904, 1.358, 14.113], [5.4, 2.676, 14.135], [5.978, 5.083, 12.3], [1.914, 7.812, 15.144], [6.46, 5.989, 15.556], [8.335, 5.491, 10.042], [0.51, 2.535, 16.983], [0.618, 0.757, 18.816], [0.656, 4.266, 18.884], [3.562, 3.218, 13.439], [3.024, 9.425, 16.98], [9.9, 4.156, 15.408], [3.335, 6.845, 14.102], [0.54, 6.216, 15.139], [9.895, 9.556, 13.809]]}, "structure_after_r2SCAN": {"cell_angstrom": [10.5, 10.5, 28.0], "elements": "O O O O Si O O Si Si Si O O Si O O O O Si Si O O O O O Si Si O Si O O O O O Si Si Si O Si Si Si Si O O O O O O Si O O O O O O O O O O Si Si Si O O Si O O Si O O O Si O O O O O Hf O O Hf O O O O Hf O O O O O O O Hf O Hf O Hf O O Hf O O Hf Hf Hf Hf O Hf Hf O O Hf O O Hf O O O O O O Hf Hf O Hf O O O O O Hf Hf Hf O O Hf O Hf O O Hf O O O O O Mg Mg Pr O Mg Mg O O O O O O Mg Mg Pr", "tags": "10110100000110001001000101100101011111111000110110010101111011101001000121111222212212211111221112221112111221121212212121112112121222221221122211111111111111111", "positions_angstrom": [[2.1, 6.277, 10.32], [8.428, 9.501, 7.248], [1.292, 2.495, 9.405], [1.963, 5.381, 13.86], [6.46, 1.243, 5.772], [7.47, 6.639, 11.367], [7.334, 5.438, 5.489], [0.918, 10.482, 6.286], [5.293, 10.36, 8.017], [8.407, 6.592, 5.947], [3.147, 2.494, 5.855], [7.324, 3.97, 10.503], [7.45, 8.258, 11.167], [2.041, 4.934, 5.825], [6.105, 4.55, 7.739], [6.341, 0.931, 7.364], [5.12, 10.344, 9.616], [0.314, 2.493, 8.099], [7.405, 8.448, 7.944], [1.856, 9.962, 9.802], [0.814, 1.424, 7.009], [8.409, 8.034, 5.117], [5.873, 8.886, 7.555], [4.617, 5.31, 9.899], [0.693, 5.272, 6.693], [4.712, 9.23, 10.723], [6.03, 2.526, 12.152], [3.574, 0.929, 5.9], [9.287, 2.164, 8.492], [5.286, 2.768, 9.567], [3.861, 0.274, 7.376], [3.6, 9.809, 11.76], [2.281, 0.068, 5.388], [0.525, 9.4, 9.062], [1.852, 9.334, 15.508], [2.158, 3.922, 13.243], [4.021, 6.431, 12.127], [0.725, 6.4, 9.465], [9.088, 1.272, 9.85], [0.045, 2.657, 15.066], [2.026, 10.087, 11.404], [7.872, 6.982, 7.44], [10.147, 10.115, 5.338], [5.003, 0.852, 5.102], [5.973, 8.806, 11.606], [0.143, 7.922, 9.539], [0.218, 3.897, 7.358], [6.557, 2.547, 10.636], [1.908, 1.215, 11.761], [9.927, 5.966, 5.922], [1.153, 6.205, 7.921], [7.567, 8.449, 9.535], [7.592, 0.254, 5.112], [1.005, 9.18, 12.179], [3.555, 4.084, 7.866], [7.524, 1.285, 10.239], [4.128, 7.926, 9.938], [1.365, 2.728, 14.132], [1.015, 2.391, 11.002], [6.264, 4.364, 6.107], [3.651, 6.505, 10.557], [9.783, 10.356, 9.505], [10.136, 5.368, 9.92], [4.898, 4.13, 8.779], [9.945, 1.93, 11.11], [6.743, 2.852, 5.657], [3.355, 4.049, 6.24], [1.432, 3.738, 11.782], [0.94, 9.397, 7.49], [4.732, 4.597, 5.552], [8.635, 9.6, 5.639], [8.499, 9.073, 12.017], [4.517, 9.56, 20.736], [4.916, 7.344, 15.07], [0.588, 7.894, 18.491], [5.831, 4.281, 18.855], [9.601, 4.389, 17.173], [7.286, 0.814, 22.496], [1.988, 9.558, 20.53], [0.746, 2.56, 22.118], [7.286, 7.816, 22.507], [8.425, 9.613, 16.903], [7.286, 4.309, 22.502], [4.843, 4.314, 22.544], [4.532, 0.945, 16.901], [4.842, 7.808, 22.547], [4.522, 2.562, 20.731], [8.382, 7.767, 18.815], [8.392, 0.792, 18.874], [8.22, 6.055, 16.785], [3.153, 2.64, 16.956], [3.097, 4.294, 18.934], [5.991, 2.561, 22.125], [9.764, 9.56, 20.739], [4.413, 4.292, 17.4], [5.898, 0.878, 18.542], [6.997, 2.586, 18.442], [4.844, 0.813, 22.547], [7.237, 6.069, 20.547], [5.99, 9.56, 22.128], [6.191, 4.53, 14.338], [3.126, 7.868, 18.812], [9.569, 0.826, 17.149], [0.741, 6.061, 22.121], [1.788, 2.524, 18.396], [1.802, 9.551, 18.465], [0.51, 9.538, 16.516], [3.403, 7.811, 21.016], [5.986, 6.062, 22.128], [8.472, 2.583, 17.052], [3.137, 0.751, 18.773], [8.65, 7.812, 21.029], [8.39, 4.407, 18.87], [7.236, 9.562, 20.543], [7.007, 6.07, 18.499], [4.52, 6.063, 20.728], [10.098, 4.314, 22.549], [0.325, 6.078, 16.81], [2.039, 7.814, 22.494], [9.584, 7.69, 14.979], [9.766, 6.064, 20.735], [1.736, 6.104, 18.382], [6.947, 9.587, 18.382], [5.681, 2.726, 16.822], [3.406, 4.312, 21.013], [5.534, 9.588, 16.875], [4.536, 1.164, 14.936], [1.993, 2.563, 20.53], [5.872, 7.804, 18.566], [2.039, 4.308, 22.487], [4.506, 7.759, 16.988], [3.408, 0.811, 21.013], [8.654, 4.313, 21.028], [10.099, 0.812, 22.547], [9.769, 2.564, 20.735], [0.744, 9.558, 22.12], [3.128, 5.976, 16.964], [8.656, 0.812, 21.025], [2.039, 0.809, 22.484], [5.631, 5.904, 16.998], [9.566, 7.807, 17.017], [1.99, 6.067, 20.534], [10.097, 7.809, 22.551], [7.241, 2.567, 20.541], [9.688, 1.277, 14.946], [1.796, 10.507, 14.467], [2.962, 1.359, 13.764], [5.46, 2.697, 14.092], [5.93, 5.022, 12.194], [1.901, 7.86, 14.893], [6.56, 6.099, 15.324], [8.316, 5.494, 10.019], [0.476, 2.526, 16.676], [0.585, 0.768, 18.508], [0.62, 4.273, 18.535], [3.643, 3.316, 13.288], [3.009, 9.489, 16.686], [9.869, 4.134, 15.081], [3.351, 6.887, 13.935], [0.518, 6.279, 14.819], [9.868, 9.616, 13.657]]}, "notes_on_the_results": {"known_limit": "Where our DFT code holds a lanthanide's 4f shell in the core, it uses pslibrary's PAW files with an added f projector. That projector was set by agreement with VASP, so a repeat in VASP isn't wholly independent. "}, "run_times": ["melt and quench of 2 cells with the learned potential PET-MAD, 64 runs (161 atoms): 2,188 to 4,863 s each on 4 vCPUs (AMD EPYC, Intel Xeon).", "r²SCAN relaxation in our DFT code, 128 runs (161 atoms): 121 to 919 s each on 16 vCPUs (AMD EPYC, Intel Xeon).", "HSE06 single point in our DFT code, 4 runs (161 atoms): 596 to 662 s each on 16 vCPUs (AMD EPYC)."]}